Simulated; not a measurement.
{"formula": "Ti6PdSe2", "space_group": "P-62m", "property": "optical response and colour of a metal", "method": {"name": "r²SCAN", "program": "dft", "known_error": "In our tests on 21 metals, its reflectance near 633 nm missed the measured one by 4 percentage points in the median, but by 19 to 28 in copper, TiN and AuAl₂, and in an earlier test by 38 in VN."}, "notes": ["The spectrum is that of independent particles, without local fields or spin–orbit coupling. The free electrons' damping isn't calculated, but taken as 0.1 eV. The transitions between bands are smeared by 0.1 eV, and their lifetimes, which would smooth peaks and dips, are left out.", "A reflectance is a flat surface's at normal incidence, and the colour is that of its mirror reflection in daylight. They and ε are means over polarisations. The film is free-standing and has that mean ε, and the sunlight is AM1.5G. The sphere is far smaller than the wavelength, and a value for a range is a mean over photon energy. The dip is the lowest clear local minimum from 390 to 750 nm, and its place is only rough.", "The lowest plasmon is taken as the first energy at which ε₁ rises through zero with an ε₂ under 2, or under 5 if that zero is sharp. The strongest peak of energy loss can lie far higher."], "values": {"unscreened_plasma_energy_of_free_electrons_eV": 2.7, "least_unscreened_plasma_energy_over_polarisations_eV": 1.48, "polarisation_of_plasmon_and_onset": "along c", "lowest_plasmon_eV": 6.24, "interband_onset_eV": null, "reflectance_percent": {"450 nm": 52, "550 nm": 57, "633 nm": 61, "650 nm": 62}, "permittivity_at_633_nm": {"ε1": -4.3, "ε2": 25}, "dip_in_reflectance": {"wavelength_nm": 450, "reflectance_percent": 52}, "interband_ε2": {"0.5 eV": 83, "0.75 eV": 60, "1 eV": 37, "1.25 eV": 46, "1.5 eV": 32, "2 eV": 23, "3 eV": 17, "5 eV": 6.7}, "plasmonic_quality_−ε1/ε2_at_633_nm": 0.17, "colour_CIELAB": {"L*": 80, "a*": 2, "b*": 4, "C*": 5}, "sunlight_absorbed_by_an_opaque_piece_percent": 39, "daylight_through_a_10_nm_film_percent": 21, "width_of_hyperbolic_range_eV": 0.0, "absorption_of_a_small_sphere_in_water_um2_per_um3": {"400 to 700 nm": 14, "700 to 1350 nm": 3.8}, "mean_interband_ε2_from_800_to_2500_nm": 50}, "structure": {"cell": {"a": 6.975, "c": 3.465}, "sites": [["Ti", "3f", 0.4172, 0, 0], ["Ti", "3g", 0.7392, 0, 0.5], ["Pd", "1a", 0, 0, 0], ["Se", "2d", "1/3", "2/3", 0.5]], "relaxed_in": "r²SCAN", "starting_structure": "a calculated one from the Open Quantum Materials Database"}, "ground_state": {"method": "r²SCAN", "program": "dft", "energy_above_hull_meV_per_atom": 76, "magnetic_order": "none"}, "notes_on_the_results": {"notes": ["The free electrons' plasma energy is 2.70 eV (1.5 across c and 4.2 along c). The plasmon is given for light polarised along c, where the crystal conducts best. That polarisation's ε₁ first rises through zero at 0.43 eV, but with an ε₂ of 78 that is too damped to count as a plasmon. The lowest zero that is sharp, or has little loss, is the plasmon at 6.24 eV. By axis, the lowest plasmons are: none under 8 eV (a zero at 0.82 eV is too damped) across c and 6.24 eV (a zero at 0.43 eV is too damped) along c.", "Up to 8 eV, the mean ε₂ of the transitions between bands has a local peak of 85 at 0.6 eV. For light polarised along c, the ε₂ of the transitions between bands is already over 1 at 0.3 eV, the lowest energy that is looked at, so no onset is given. A clear window, in which it stays under 1 just above the plasmon, is looked for only where the plasmon lies under 5 eV.", "At 633 nm, depending on the polarisation, it reflects 59% across c and 67% along c, a contrast of 8 points.", "Between 0.5 and 5 eV, a small sphere of it in water absorbs with its most prominent peak at 4.52 eV, where its cross-section for each volume is 75 μm² per μm³ and ε is −2.6 + 5.7i for the polarisation that absorbs most. The sphere's plasmon needs ε₁ near −3.5 and a small ε₂.", "From 1.18 eV to 1.87 eV, ε₁ is negative for one polarisation and positive for another, and that is the widest of several such stretches. But to count as hyperbolic it has to be larger in size than ε₂ in both, and no such range is 0.05 eV wide. Within that stretch it comes nearest at 1.27 eV, where ε is 7.9 + 41i across c and −10 + 52i along c."]}, "run_times": {"this_property": ["r²SCAN single point with independent-particle optics (9 atoms, 637 k-points, 142 bands, k·p interpolation between the k-points): 72 s on 4 vCPUs (AMD EPYC)."]}}